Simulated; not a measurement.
{"pair": "S–V", "atomic_numbers": [16, 23], "series": ["Short-range repulsion between S and another atom", "Short-range repulsion between V and another atom"], "about": "The energy of two neutral atoms as they're pushed together, over that of the separate atoms in the same method. It sets how an ion scatters and slows in plasma etching, sputtering and implantation. Each value is that of the lowest electronic state found with the nuclei at rest. A real collision can be too fast to stay in that state, and can eject electrons, and in a solid the neighbours change the last few eV.", "method": "All-electron calculations in PySCF, spin-unrestricted, with scalar relativity (spin-free X2C), Gaussian nuclei, density fitting and no spin–orbit coupling. The basis is Dyall's uncontracted all-electron triple-zeta one, to which we added even-tempered diffuse functions, and d and f functions in its gaps. It has no counterpoise correction. Of the functionals, r²SCAN is the main one, and only ωB97M-V has a term for dispersion.", "search": "At each distance r²SCAN searched the spins and the numbers of filled σ, π, δ and φ orbitals, in the like double-zeta basis, with real orbitals and the symmetry C2v. It moved one electron at a time, tried the neighbouring distances' configurations and orbitals, and tried opposite spins on the two atoms. The other methods ranked up to twelve of its configurations within 2 eV of its lowest, in that basis. Its own lowest few and each of theirs were then run in the triple-zeta basis, where each method gives its lowest. They all start from r²SCAN's orbitals, so they can miss a state that it puts higher or lacks, as where Hartree–Fock would part the two spins further, or slide into another of the same symmetry. No solution's stability was tested, so one may be a saddle point, and too high. For each free atom, up to eight within 2 eV were run in every method. A d-block atom was also run from every high-spin filling of its s and d orbitals, and of their hybrids. Under about 100 eV, Hartree–Fock then made a like search of its own for the pair, and gives the lower of its two results. MP2 and CCSD(T) weren't run on that search's states.", "correlated_methods": "CCSD(T) is unrestricted MP2 in the triple-zeta basis, plus the difference between CCSD(T) and MP2 in the double-zeta one, without its highest empty orbitals. For the pair it's the lowest over the configurations that are lowest in r²SCAN, ωB97M-V or MP2. A run with an amplitude over 0.6 has broken down, and isn't counted, for the pair or for an atom. CCSD(T) also needs the same Hartree–Fock determinant in both bases. So under 100 eV it isn't given where a jump in the difference between their MP2 correlation energies suggests otherwise, as at about 0.2% of points. MP2 and CCSD(T) correlate the outer 35 of the 39 electrons, and are given only at distances where a gap still lies between those and the rest. In MP2 tests of four heavy pairs that freeze shallow shells, that raised the repulsion by up to 4% at 20 to 110 eV, and by up to 16% at a few eV.", "formulas": "ZBL, Kr–C and Molière aren't calculations of this pair. They're the general screened Coulomb formulas that simulators of sputtering and implantation use, with the last two on Firsov's screening length, as in SDTrimSP's manual (Mutzke et al., report IPP 2019-02).", "numerical_checks": "A sample of 89 pairs was searched again, about twice as widely. Atoms with open d shells are the hardest to search, and there is one such atom in 39 of those pairs, and two in 14. Of the sample's 1845 distances, the second search was over 0.05 eV lower at 5 (at worst by 0.08 eV, for Mg–La at 2.2 Å, or 4% of its energy of 2.11 eV), and the first at 4 (at worst by 0.12 eV, for Br–Zr at 2 Å, or 7.1% of its energy of -1.67 eV). At 24 test geometries of 12 pairs, a much finer grid, exact integrals on the same density, and dropping fewer nearly dependent functions each moved r²SCAN's repulsion by at most 0.004 eV, and at most 0.7%.", "lab_check": "This sort of pair hasn't been checked against measurements, which we have only for pairs of noble gases. Pairs of noble gases missed our check against 26 curves of 14 pairs, which were fitted to the scattering of fast beams between 1954 and 1974, and mostly come from one review (Leonas, Sov. Phys. Usp. 15, 266 (1973)). At the middles of those curves, from 0.4 to 78 eV, r²SCAN's closest approach is off by a mean 5.4% (the mark was 5%, the signed mean is +3.7% and the worst 13%), CCSD(T)'s by 5.4% and the ZBL formula's by 9.7%. In its changes between pairs, of a mean 0.61 Å, r²SCAN is off by 21% (the mark was a third), with the right sign in 219 of the 222 over 0.1 Å.", "doubts": ["CCSD(T) puts the free V atom's configuration that is lowest in r²SCAN 0.3 eV over another. So the two methods' curves end in unlike atoms, and r²SCAN's last few eV are less sure, as are the formulas' errors against them.", "Some of these results are doubtful; see the notes after them."], "free_atoms_in_r²SCAN": {"S": {"spin": 2, "highest_filled_level_eV": -6.39}, "V": {"spin": 5, "highest_filled_level_eV": -2.8, "spin_in_other_methods": {"ωB97M-V": 3, "Hartree–Fock": 3, "CCSD(T)": 3}}}, "energies_eV": [{"distance_Å": 0.2, "r²SCAN": 7154.8, "LDA": 7138.8, "PBE0": 7152.1, "ωB97M-V": 7156.0, "Hartree–Fock": 7161.4, "MP2": 7153.4, "CCSD(T)": 7154.7, "ZBL": 7076.6, "Kr–C": 7264.6, "Molière": 7016.0}, {"distance_Å": 0.25, "r²SCAN": 4594.9, "LDA": 4579.6, "PBE0": 4592.5, "ωB97M-V": 4595.6, "Hartree–Fock": 4604.5, "MP2": 4594.9, "CCSD(T)": 4596.4, "ZBL": 4420.0, "Kr–C": 4602.6, "Molière": 4511.9}, {"distance_Å": 0.3, "r²SCAN": 3043.5, "LDA": 3031.5, "PBE0": 3041.7, "ωB97M-V": 3044.3, "Hartree–Fock": 3051.1, "MP2": 3043.0, "CCSD(T)": 3044.7, "ZBL": 2918.0, "Kr–C": 3084.0, "Molière": 3094.5}, {"distance_Å": 0.35, "r²SCAN": 2069.5, "LDA": 2059.7, "PBE0": 2068.1, "ωB97M-V": 2070.1, "Hartree–Fock": 2075.1, "MP2": 2068.0, "CCSD(T)": 2069.5, "ZBL": 2007.0, "Kr–C": 2149.5, "Molière": 2221.8}, {"distance_Å": 0.4, "r²SCAN": 1459.6, "LDA": 1451.2, "PBE0": 1458.5, "ωB97M-V": 1460.0, "Hartree–Fock": 1464.5, "MP2": 1457.8, "CCSD(T)": 1459.2, "ZBL": 1425.2, "Kr–C": 1543.1, "Molière": 1649.3}, {"distance_Å": 0.45, "r²SCAN": 1063.7, "LDA": 1055.3, "PBE0": 1063.0, "ωB97M-V": 1064.0, "Hartree–Fock": 1070.2, "MP2": 1062.6, "CCSD(T)": 1064.1, "ZBL": 1038.6, "Kr–C": 1134.1, "Molière": 1255.0}, {"distance_Å": 0.5, "r²SCAN": 792.4, "LDA": 784.1, "PBE0": 791.8, "ωB97M-V": 792.7, "Hartree–Fock": 799.6, "MP2": 792.0, "CCSD(T)": 793.3, "ZBL": 773.1, "Kr–C": 849.6, "Molière": 972.9}, {"distance_Å": 0.6, "r²SCAN": 471.1, "LDA": 465.1, "PBE0": 470.7, "ωB97M-V": 471.7, "Hartree–Fock": 477.6, "MP2": 470.5, "CCSD(T)": 472.1, "ZBL": 450.7, "Kr–C": 499.6, "Molière": 608.3}, {"distance_Å": 0.7, "r²SCAN": 295.3, "LDA": 290.3, "PBE0": 295.0, "ωB97M-V": 295.6, "Hartree–Fock": 301.3, "MP2": 294.8, "CCSD(T)": 296.0, "ZBL": 276.6, "Kr–C": 308.5, "Molière": 394.4}, {"distance_Å": 0.8, "r²SCAN": 179.8, "LDA": 175.8, "PBE0": 179.6, "ωB97M-V": 180.0, "Hartree–Fock": 185.1, "MP2": 178.4, "CCSD(T)": 180.3, "ZBL": 176.5, "Kr–C": 197.9, "Molière": 261.9}, {"distance_Å": 0.9, "r²SCAN": 107.5, "LDA": 104.1, "PBE0": 107.5, "ωB97M-V": 107.9, "Hartree–Fock": 112.5, "MP2": 106.3, "CCSD(T)": 108.0, "ZBL": 115.9, "Kr–C": 130.7, "Molière": 177.0}, {"distance_Å": 1.0, "r²SCAN": 65.65, "LDA": 62.41, "PBE0": 65.84, "ωB97M-V": 66.01, "Hartree–Fock": 70.87, "MP2": 64.53, "CCSD(T)": 66.24, "ZBL": 78.0, "Kr–C": 88.41, "Molière": 121.2}, {"distance_Å": 1.1, "r²SCAN": 41.57, "LDA": 38.46, "PBE0": 41.73, "ωB97M-V": 41.68, "Hartree–Fock": 46.53, "MP2": 40.88, "CCSD(T)": 42.01, "ZBL": 53.53, "Kr–C": 60.91, "Molière": 83.85}, {"distance_Å": 1.2, "r²SCAN": 26.27, "LDA": 23.43, "PBE0": 26.32, "ωB97M-V": 26.33, "Hartree–Fock": 31.05, "MP2": 25.43, "CCSD(T)": 26.53, "ZBL": 37.37, "Kr–C": 42.59, "Molière": 58.5}, {"distance_Å": 1.3, "r²SCAN": 15.55, "LDA": 13.19, "PBE0": 15.7, "ωB97M-V": 15.52, "Hartree–Fock": 20.72, "MP2": 14.79, "CCSD(T)": 15.64, "ZBL": 26.49, "Kr–C": 30.13, "Molière": 41.1}, {"distance_Å": 1.4, "r²SCAN": 8.14, "LDA": 6.015, "PBE0": 8.376, "ωB97M-V": 8.183, "Hartree–Fock": 13.24, "MP2": 7.521, "CCSD(T)": 8.29, "ZBL": 19.04, "Kr–C": 21.52, "Molière": 29.05}, {"distance_Å": 1.5, "r²SCAN": 3.106, "LDA": 1.178, "PBE0": 3.381, "ωB97M-V": 3.344, "Hartree–Fock": 8.071, "MP2": 2.823, "CCSD(T)": 3.467, "ZBL": 13.86, "Kr–C": 15.49, "Molière": 20.64}, {"distance_Å": 1.6, "r²SCAN": -0.248, "LDA": -2.005, "PBE0": 0.034, "ωB97M-V": 0.195, "Hartree–Fock": 4.338, "MP2": -0.306, "CCSD(T)": 0.219, "ZBL": 10.21, "Kr–C": 11.22, "Molière": 14.73}, {"distance_Å": 1.8, "r²SCAN": -3.68, "LDA": -5.166, "PBE0": -3.38, "ωB97M-V": -3.234, "Hartree–Fock": 0.301, "MP2": -3.365, "CCSD(T)": -3.223, "ZBL": 5.72, "Kr–C": 5.976, "Molière": 7.586}], "closest_approach": {"about": "The turning point of a head-on collision with that energy in the centre-of-mass frame, by interpolating each method's energies.", "values": [{"energy_eV": 1, "distance_Å": {"r²SCAN": 1.557, "LDA": 1.505, "PBE0": 1.566, "ωB97M-V": 1.57, "Hartree–Fock": 1.728, "MP2": 1.552, "CCSD(T)": 1.572, "ZBL": 2.489, "Kr–C": 2.392, "Molière": 2.432}, "formulas'_errors_in_%_of_r²SCAN's_distance": {"ZBL": 59.8, "Kr–C": 53.6, "Molière": 56.2}, "of_the_methods_but_Hartree–Fock": {"spread_in_%_of_r²SCAN's_distance": 4.3, "against_ZBL": "all stop the atoms closer together"}}, {"energy_eV": 3, "distance_Å": {"r²SCAN": 1.503, "LDA": 1.457, "PBE0": 1.51, "ωB97M-V": 1.509, "Hartree–Fock": 1.64, "MP2": 1.495, "CCSD(T)": 1.512, "ZBL": 2.04, "Kr–C": 2.025, "Molière": 2.086}, "formulas'_errors_in_%_of_r²SCAN's_distance": {"ZBL": 35.7, "Kr–C": 34.7, "Molière": 38.8}, "of_the_methods_but_Hartree–Fock": {"spread_in_%_of_r²SCAN's_distance": 3.6, "against_ZBL": "all stop the atoms closer together"}}, {"energy_eV": 10, "distance_Å": {"r²SCAN": 1.371, "LDA": 1.34, "PBE0": 1.374, "ωB97M-V": 1.371, "Hartree–Fock": 1.459, "MP2": 1.361, "CCSD(T)": 1.373, "ZBL": 1.607, "Kr–C": 1.636, "Molière": 1.716}, "formulas'_errors_in_%_of_r²SCAN's_distance": {"ZBL": 17.2, "Kr–C": 19.3, "Molière": 25.2}, "of_the_methods_but_Hartree–Fock": {"spread_in_%_of_r²SCAN's_distance": 2.5, "against_ZBL": "all stop the atoms closer together"}}, {"energy_eV": 30, "distance_Å": {"r²SCAN": 1.172, "LDA": 1.151, "PBE0": 1.172, "ωB97M-V": 1.173, "Hartree–Fock": 1.209, "MP2": 1.166, "CCSD(T)": 1.174, "ZBL": 1.263, "Kr–C": 1.301, "Molière": 1.391}, "formulas'_errors_in_%_of_r²SCAN's_distance": {"ZBL": 7.8, "Kr–C": 11.0, "Molière": 18.7}, "of_the_methods_but_Hartree–Fock": {"spread_in_%_of_r²SCAN's_distance": 2.0, "against_ZBL": "all stop the atoms closer together"}}, {"energy_eV": 100, "distance_Å": {"r²SCAN": 0.914, "LDA": 0.908, "PBE0": 0.915, "ωB97M-V": 0.915, "Hartree–Fock": 0.925, "MP2": 0.912, "CCSD(T)": 0.916, "ZBL": 0.937, "Kr–C": 0.968, "Molière": 1.052}, "formulas'_errors_in_%_of_r²SCAN's_distance": {"ZBL": 2.4, "Kr–C": 5.9, "Molière": 15.0}, "of_the_methods_but_Hartree–Fock": {"spread_in_%_of_r²SCAN's_distance": 0.8, "against_ZBL": "all stop the atoms closer together"}}, {"energy_eV": 300, "distance_Å": {"r²SCAN": 0.697, "LDA": 0.693, "PBE0": 0.696, "ωB97M-V": 0.697, "Hartree–Fock": 0.701, "MP2": 0.696, "CCSD(T)": 0.697, "ZBL": 0.683, "Kr–C": 0.706, "Molière": 0.766}, "formulas'_errors_in_%_of_r²SCAN's_distance": {"ZBL": -2.0, "Kr–C": 1.4, "Molière": 10.0}, "of_the_methods_but_Hartree–Fock": {"spread_in_%_of_r²SCAN's_distance": 0.6, "against_ZBL": "all stop the atoms farther apart"}}, {"energy_eV": 1000, "distance_Å": {"r²SCAN": 0.4602, "LDA": 0.4588, "PBE0": 0.4601, "ωB97M-V": 0.4602, "Hartree–Fock": 0.4613, "MP2": 0.46, "CCSD(T)": 0.4603, "ZBL": 0.4562, "Kr–C": 0.4714, "Molière": 0.4944}, "formulas'_errors_in_%_of_r²SCAN's_distance": {"ZBL": -0.9, "Kr–C": 2.4, "Molière": 7.4}, "of_the_methods_but_Hartree–Fock": {"spread_in_%_of_r²SCAN's_distance": 0.3, "against_ZBL": "all stop the atoms farther apart"}}, {"energy_eV": 3000, "distance_Å": {"r²SCAN": 0.3018, "LDA": 0.3013, "PBE0": 0.3017, "ωB97M-V": 0.3018, "Hartree–Fock": 0.3021, "MP2": 0.3018, "CCSD(T)": 0.3019, "ZBL": 0.2965, "Kr–C": 0.3037, "Molière": 0.3044}, "formulas'_errors_in_%_of_r²SCAN's_distance": {"ZBL": -1.8, "Kr–C": 0.6, "Molière": 0.9}, "of_the_methods_but_Hartree–Fock": {"spread_in_%_of_r²SCAN's_distance": 0.2, "against_ZBL": "all stop the atoms farther apart"}}]}, "momentum_transfer_cross_section": {"about": "The classical scattering integral of 1 − cos θ over the impact area, at that energy in the centre-of-mass frame, by our own quadrature. A calculated curve counts only where it's positive, so the pair's attraction is left out. The nuclear stopping is the energy that the moving atom loses to one at rest, integrated over the impact area, and so is that area times half its loss in a head-on collision. It's for the elements' mean masses, and leaves out electronic stopping.", "values": [{"energy_eV": 100, "area_Å²": {"r²SCAN": 3.11, "LDA": 3.05, "PBE0": 3.11, "ωB97M-V": 3.11, "Hartree–Fock": 3.21, "MP2": 3.09, "CCSD(T)": 3.12, "ZBL": 3.33, "Kr–C": 3.56, "Molière": 4.17}, "formulas'_errors_in_%_of_r²SCAN's_area": {"ZBL": 7.1, "Kr–C": 14.5, "Molière": 33.9}, "nuclear_stopping": {"S on V": {"energy_in_the_laboratory_eV": 163, "eV_Å²": {"r²SCAN": 240.0, "ZBL": 257.0}}, "V on S": {"energy_in_the_laboratory_eV": 259, "eV_Å²": {"r²SCAN": 382.0, "ZBL": 409.0}}}}, {"energy_eV": 300, "area_Å²": {"r²SCAN": 1.87, "LDA": 1.85, "PBE0": 1.87, "ωB97M-V": 1.87, "Hartree–Fock": 1.89, "MP2": 1.87, "CCSD(T)": 1.88, "ZBL": 1.84, "Kr–C": 1.97, "Molière": 2.33}, "formulas'_errors_in_%_of_r²SCAN's_area": {"ZBL": -1.9, "Kr–C": 5.0, "Molière": 24.6}, "nuclear_stopping": {"S on V": {"energy_in_the_laboratory_eV": 489, "eV_Å²": {"r²SCAN": 434.0, "ZBL": 426.0}}, "V on S": {"energy_in_the_laboratory_eV": 777, "eV_Å²": {"r²SCAN": 690.0, "ZBL": 677.0}}}}, {"energy_eV": 1000, "area_Å²": {"r²SCAN": 0.891, "LDA": 0.885, "PBE0": 0.891, "ωB97M-V": 0.892, "Hartree–Fock": 0.896, "MP2": 0.891, "CCSD(T)": 0.892, "ZBL": 0.863, "Kr–C": 0.923, "Molière": 1.05}, "formulas'_errors_in_%_of_r²SCAN's_area": {"ZBL": -3.2, "Kr–C": 3.6, "Molière": 18.4}, "nuclear_stopping": {"S on V": {"energy_in_the_laboratory_eV": 1629, "eV_Å²": {"r²SCAN": 688.0, "ZBL": 666.0}}, "V on S": {"energy_in_the_laboratory_eV": 2589, "eV_Å²": {"r²SCAN": 1090.0, "ZBL": 1060.0}}}}, {"energy_eV": 3000, "area_Å²": {"r²SCAN": 0.398, "LDA": 0.396, "PBE0": 0.398, "ωB97M-V": 0.398, "Hartree–Fock": 0.399, "MP2": 0.398, "CCSD(T)": 0.398, "ZBL": 0.387, "Kr–C": 0.41, "Molière": 0.433}, "formulas'_errors_in_%_of_r²SCAN's_area": {"ZBL": -2.7, "Kr–C": 3.1, "Molière": 8.7}, "nuclear_stopping": {"S on V": {"energy_in_the_laboratory_eV": 4888, "eV_Å²": {"r²SCAN": 923.0, "ZBL": 897.0}}, "V on S": {"energy_in_the_laboratory_eV": 7767, "eV_Å²": {"r²SCAN": 1470.0, "ZBL": 1430.0}}}}]}, "electronic_states": {"about": "In r²SCAN. The screening is the energy as a share of the bare nuclei's repulsion. The spin is the excess of electrons with one spin over those with the other, or 2S. Where S² is well over S(S + 1), the determinant mixes several spin states, and its spin needn't be the true ground state's. Other methods' spins are given where their lowest configuration's differs. A dipole is positive if the second atom's end is. The next configuration's energy is over the lowest's, and is given only where one that was run lies within 1 eV. It has to differ in its numbers of σ, π, δ or φ electrons, or of doubly filled orbitals.", "values": [{"distance_Å": 0.2, "screening": 0.27, "electrons": "17 σ, 18 π, 4 δ", "spin": 3, "S²": 3.75, "highest_filled_level_eV": -5.37, "dipole_D": -1.31, "spin_in_other_methods": {"LDA": 1, "PBE0": 1, "ωB97M-V": 1, "MP2": 1, "CCSD(T)": 1}, "next_configuration_eV": 0.09, "starts_tried": 9}, {"distance_Å": 0.25, "screening": 0.217, "electrons": "19 σ, 16 π, 4 δ", "spin": 1, "S²": 0.75, "highest_filled_level_eV": -1.63, "dipole_D": -0.78, "next_configuration_eV": 0.13, "starts_tried": 9}, {"distance_Å": 0.3, "screening": 0.172, "electrons": "19 σ, 16 π, 4 δ", "spin": 1, "S²": 0.75, "highest_filled_level_eV": -4.82, "dipole_D": 1.72, "starts_tried": 10}, {"distance_Å": 0.35, "screening": 0.137, "electrons": "19 σ, 16 π, 4 δ", "spin": 1, "S²": 0.75, "highest_filled_level_eV": -4.66, "dipole_D": 1.57, "starts_tried": 7}, {"distance_Å": 0.4, "screening": 0.11, "electrons": "19 σ, 16 π, 4 δ", "spin": 1, "S²": 0.75, "highest_filled_level_eV": -4.86, "dipole_D": 1.87, "starts_tried": 7}, {"distance_Å": 0.45, "screening": 0.0903, "electrons": "18 σ, 17 π, 4 δ", "spin": 1, "S²": 0.76, "highest_filled_level_eV": -3.47, "dipole_D": 4.95, "next_configuration_eV": 0.26, "starts_tried": 14}, {"distance_Å": 0.5, "screening": 0.0748, "electrons": "18 σ, 17 π, 4 δ", "spin": 1, "S²": 1.13, "highest_filled_level_eV": -4.02, "dipole_D": 3.96, "next_configuration_eV": 0.7, "starts_tried": 11}, {"distance_Å": 0.6, "screening": 0.0533, "electrons": "18 σ, 17 π, 4 δ", "spin": 3, "S²": 3.76, "highest_filled_level_eV": -5.19, "dipole_D": 2.17, "starts_tried": 13}, {"distance_Å": 0.7, "screening": 0.039, "electrons": "18 σ, 17 π, 4 δ", "spin": 1, "S²": 1.41, "highest_filled_level_eV": -5.02, "dipole_D": 1.3, "next_configuration_eV": 0.38, "starts_tried": 20}, {"distance_Å": 0.8, "screening": 0.0271, "electrons": "18 σ, 18 π, 3 δ", "spin": 3, "S²": 3.76, "highest_filled_level_eV": -4.77, "dipole_D": 1.6, "spin_in_other_methods": {"LDA": 1, "Hartree–Fock": 5, "MP2": 1}, "next_configuration_eV": 0.32, "starts_tried": 22}, {"distance_Å": 0.9, "screening": 0.0183, "electrons": "19 σ, 18 π, 2 δ", "spin": 5, "S²": 8.75, "highest_filled_level_eV": -4.58, "dipole_D": 2.31, "spin_in_other_methods": {"LDA": 1, "MP2": 1}, "next_configuration_eV": 0.44, "starts_tried": 20}, {"distance_Å": 1.0, "screening": 0.0124, "electrons": "19 σ, 18 π, 2 δ", "spin": 5, "S²": 8.75, "highest_filled_level_eV": -4.12, "dipole_D": 2.1, "spin_in_other_methods": {"LDA": 3, "ωB97M-V": 3}, "next_configuration_eV": 0.19, "starts_tried": 21}, {"distance_Å": 1.1, "screening": 0.00863, "electrons": "20 σ, 17 π, 2 δ", "spin": 5, "S²": 8.76, "highest_filled_level_eV": -3.98, "dipole_D": -0.53, "spin_in_other_methods": {"LDA": 3, "PBE0": 3, "ωB97M-V": 3, "CCSD(T)": 3}, "next_configuration_eV": 0.03, "starts_tried": 25}, {"distance_Å": 1.2, "screening": 0.00595, "electrons": "21 σ, 16 π, 2 δ", "spin": 3, "S²": 3.76, "highest_filled_level_eV": -3.3, "dipole_D": 0.2, "spin_in_other_methods": {"Hartree–Fock": 5}, "next_configuration_eV": 0.01, "starts_tried": 33}, {"distance_Å": 1.3, "screening": 0.00382, "electrons": "21 σ, 16 π, 2 δ", "spin": 3, "S²": 3.77, "highest_filled_level_eV": -3.37, "dipole_D": 0.95, "spin_in_other_methods": {"LDA": 1, "PBE0": 1, "ωB97M-V": 1, "Hartree–Fock": 1, "MP2": 1, "CCSD(T)": 1}, "next_configuration_eV": 0.04, "starts_tried": 41}, {"distance_Å": 1.4, "screening": 0.00215, "electrons": "21 σ, 16 π, 2 δ", "spin": 3, "S²": 3.77, "highest_filled_level_eV": -3.37, "dipole_D": 1.75, "spin_in_other_methods": {"PBE0": 1, "ωB97M-V": 1, "Hartree–Fock": 1, "MP2": 1, "CCSD(T)": 1}, "next_configuration_eV": 0.06, "starts_tried": 41}, {"distance_Å": 1.5, "screening": 0.000879, "electrons": "21 σ, 16 π, 2 δ", "spin": 3, "S²": 3.78, "highest_filled_level_eV": -3.5, "dipole_D": 2.35, "spin_in_other_methods": {"ωB97M-V": 1, "CCSD(T)": 1}, "next_configuration_eV": 0.16, "starts_tried": 44}, {"distance_Å": 1.6, "screening": -7.49e-05, "electrons": "21 σ, 16 π, 2 δ", "spin": 3, "S²": 3.79, "highest_filled_level_eV": -3.7, "dipole_D": 2.89, "next_configuration_eV": 0.61, "starts_tried": 27}, {"distance_Å": 1.8, "screening": -0.00125, "electrons": "21 σ, 16 π, 2 δ", "spin": 3, "S²": 3.83, "highest_filled_level_eV": -4.18, "dipole_D": 3.95, "next_configuration_eV": 0.58, "starts_tried": 25}]}, "convergence_with_the_basis": [{"distance_Å": 0.3, "r²SCAN_eV": {"double_zeta": 3072.1, "triple_zeta": 3043.5, "quadruple_zeta": 3041.9}, "triple_over_quadruple_in_%": 0.1}, {"distance_Å": 0.7, "r²SCAN_eV": {"double_zeta": 299.9, "triple_zeta": 295.3, "quadruple_zeta": 294.9}, "triple_over_quadruple_in_%": 0.1}, {"distance_Å": 1.2, "r²SCAN_eV": {"double_zeta": 26.66, "triple_zeta": 26.27, "quadruple_zeta": 26.23}, "triple_over_quadruple_in_%": 0.1}, {"distance_Å": 1.5, "r²SCAN_eV": {"double_zeta": 3.17, "triple_zeta": 3.106, "quadruple_zeta": 3.104}, "triple_over_quadruple_in_%": 0.1}], "against_VASP": {"about": "How close VASP's PAW files can come. These are other runs than those above: r²SCAN without spin and with Fermi smearing of 0.3 eV, for the pair and its atoms, so that both codes treat spin and occupations alike. The values are free energies. VASP had its PBE-made files, a cubic box of 11 Å and the stated cutoff. Its error is against PySCF with all electrons, and includes those of its frozen cores, its overlapping spheres, its cutoff and its box, and that of PySCF's basis. The box's reached 3.5% in tests with Cs, at 3 eV. VASP's error is given as a percentage only where the all-electron repulsion is over 3 eV. A null is a run that didn't converge or finish, as VASP's may not where its spheres overlap far.", "values": [{"distance_Å": 0.8, "all_electrons_eV": 177.1, "VASP_eV": {"S and V at 400 eV": 77.61, "S and V_pv at 400 eV": 100.6, "S_h and V_sv_GW at 900 eV": 135.8}, "error_in_%": {"S and V at 400 eV": -56.2, "S and V_pv at 400 eV": -43.2, "S_h and V_sv_GW at 900 eV": -23.3}}, {"distance_Å": 0.9, "all_electrons_eV": 105.3, "VASP_eV": {"S and V at 400 eV": 56.3, "S and V_pv at 400 eV": 65.64, "S_h and V_sv_GW at 900 eV": 86.7}, "error_in_%": {"S and V at 400 eV": -46.5, "S and V_pv at 400 eV": -37.6, "S_h and V_sv_GW at 900 eV": -17.6}}, {"distance_Å": 1.0, "all_electrons_eV": 63.18, "VASP_eV": {"S and V at 400 eV": 41.35, "S and V_pv at 400 eV": 44.6, "S_h and V_sv_GW at 900 eV": 55.8}, "error_in_%": {"S and V at 400 eV": -34.6, "S and V_pv at 400 eV": -29.4, "S_h and V_sv_GW at 900 eV": -11.7}}, {"distance_Å": 1.1, "all_electrons_eV": 39.02, "VASP_eV": {"S and V at 400 eV": 30.3, "S and V_pv at 400 eV": 30.93, "S_h and V_sv_GW at 900 eV": 36.27}, "error_in_%": {"S and V at 400 eV": -22.3, "S and V_pv at 400 eV": -20.7, "S_h and V_sv_GW at 900 eV": -7.0}}, {"distance_Å": 1.2, "all_electrons_eV": 23.76, "VASP_eV": {"S and V at 400 eV": 21.28, "S and V_pv at 400 eV": 20.67, "S_h and V_sv_GW at 900 eV": 22.78}, "error_in_%": {"S and V at 400 eV": -10.5, "S and V_pv at 400 eV": -13.0, "S_h and V_sv_GW at 900 eV": -4.1}}, {"distance_Å": 1.3, "all_electrons_eV": 12.98, "VASP_eV": {"S and V at 400 eV": 13.25, "S and V_pv at 400 eV": 12.34, "S_h and V_sv_GW at 900 eV": 12.69}, "error_in_%": {"S and V at 400 eV": 2.1, "S and V_pv at 400 eV": -4.9, "S_h and V_sv_GW at 900 eV": -2.3}}, {"distance_Å": 1.4, "all_electrons_eV": 5.682, "VASP_eV": {"S and V at 400 eV": 6.598, "S and V_pv at 400 eV": 5.861, "S_h and V_sv_GW at 900 eV": 5.562}, "error_in_%": {"S and V at 400 eV": 16.1, "S and V_pv at 400 eV": 3.2, "S_h and V_sv_GW at 900 eV": -2.1}}, {"distance_Å": 1.5, "all_electrons_eV": 0.825, "VASP_eV": {"S and V at 400 eV": 1.6, "S and V_pv at 400 eV": 1.124, "S_h and V_sv_GW at 900 eV": 0.752}}, {"distance_Å": 1.6, "all_electrons_eV": -2.333, "VASP_eV": {"S and V at 400 eV": -1.846, "S and V_pv at 400 eV": -2.115, "S_h and V_sv_GW at 900 eV": -2.383}}, {"distance_Å": 1.8, "all_electrons_eV": -5.416, "VASP_eV": {"S and V at 400 eV": -5.302, "S and V_pv at 400 eV": -5.334, "S_h and V_sv_GW at 900 eV": -5.44}}, {"distance_Å": 2.0, "all_electrons_eV": -6.102, "VASP_eV": {"S and V at 400 eV": -6.098, "S and V_pv at 400 eV": -6.073, "S_h and V_sv_GW at 900 eV": -6.112}}]}, "notes_on_the_results": {"doubts": ["At 1.1, 1.2 Å a coupled-cluster amplitude is over 0.25, so one determinant describes the pair poorly, and MP2 and CCSD(T) are less sure there."]}, "run_times": ["a free atom's levels in PySCF, in r²SCAN and then Hartree–Fock, to choose its frozen core, 2 runs (1 atoms): 3 to 5 s each on 16 vCPUs (AMD EPYC).", "all-electron runs of a free atom in PySCF: a search of its configurations in r²SCAN, and then LDA, PBE0, ωB97M-V, Hartree–Fock, MP2 and CCSD(T), 2 runs (1 atoms): 11 to 184 s each on 16 vCPUs (AMD EPYC).", "all-electron runs of the pair at each distance in PySCF: a search of its configurations in r²SCAN, and then LDA, PBE0, ωB97M-V, Hartree–Fock, MP2 and CCSD(T) (2 atoms): 4,234 s on 16 vCPUs (AMD EPYC).", "a search of the pair's configurations, in all-electron Hartree–Fock in PySCF (2 atoms): 414 s on 16 vCPUs (AMD EPYC).", "all-electron runs of a free atom in PySCF, from each high-spin filling of its s and d orbitals: r²SCAN, LDA, PBE0, ωB97M-V, Hartree–Fock, MP2 and CCSD(T) (1 atoms): 88 s on 16 vCPUs (AMD EPYC).", "all-electron r²SCAN single points without spin in PySCF, of the pair and its atoms (2 atoms): 88 s on 16 vCPUs (AMD EPYC)."]}